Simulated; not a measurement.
{"formula": "Sc2FeB6", "space_group": "Pbam", "property": "electric field gradients and quadrupole couplings", "method": {"name": "r²SCAN", "program": "dft", "known_error": "In our tests on 74 crystals, 83 quadrupole couplings of various elements lay typically 10% from the measured ones, and within 25% four times in five, though small ones can be far off."}, "notes": ["The gradients are for atoms at rest. Vzz is the tensor's principal value of largest size. A coupling is the size of eQVzz/h, for the isotope's tabulated quadrupole moment Q (Stone, IAEA, INDC(NDS)-0833, 2021). A site's number counts its element's sites in the structure's order."], "caution": "Some of these results are doubtful; see the notes after them.", "values": {"sites": {"Sc1": {"Vzz_1e21_V_per_m2": 0.79, "asymmetry": 0.53, "isotope": "45Sc", "quadrupole_coupling_size_MHz": 4.2, "highest_NQR_line_MHz": 0.873}, "Sc2": {"Vzz_1e21_V_per_m2": -1.17, "asymmetry": 0.25, "isotope": "45Sc", "quadrupole_coupling_size_MHz": 6.21, "highest_NQR_line_MHz": 1.32}, "Fe": {"Vzz_1e21_V_per_m2": -3.25, "asymmetry": 0.9}, "B1": {"Vzz_1e21_V_per_m2": 0.56, "asymmetry": 0.52, "Vzz_axis": "along c", "isotope": "11B", "quadrupole_coupling_size_MHz": 0.55, "highest_NQR_line_MHz": 0.287}, "B2": {"Vzz_1e21_V_per_m2": 0.89, "asymmetry": 0.59, "Vzz_axis": "along c", "isotope": "11B", "quadrupole_coupling_size_MHz": 0.874, "highest_NQR_line_MHz": 0.461}, "B3": {"Vzz_1e21_V_per_m2": -0.55, "asymmetry": 0.82, "Vzz_axis": "at 25° to its shortest bond (to B)", "isotope": "11B", "quadrupole_coupling_size_MHz": 0.537, "highest_NQR_line_MHz": 0.297}, "B4": {"Vzz_1e21_V_per_m2": 0.94, "asymmetry": 0.63, "Vzz_axis": "along c", "isotope": "11B", "quadrupole_coupling_size_MHz": 0.924, "highest_NQR_line_MHz": 0.491}, "B5": {"Vzz_1e21_V_per_m2": 0.77, "asymmetry": 0.83, "Vzz_axis": "along c", "isotope": "11B", "quadrupole_coupling_size_MHz": 0.758, "highest_NQR_line_MHz": 0.421}, "B6": {"Vzz_1e21_V_per_m2": 0.64, "asymmetry": 0.59, "Vzz_axis": "along c", "isotope": "11B", "quadrupole_coupling_size_MHz": 0.629, "highest_NQR_line_MHz": 0.332}}}, "structure": {"cell": {"a": 8.778, "b": 11.078, "c": 3.333}, "sites": [["Sc", "4g", 0.0567, 0.1289, 0], ["Sc", "4g", 0.1796, 0.415, 0], ["Fe", "4g", 0.1393, 0.6803, 0], ["B", "4h", 0.0178, 0.2881, 0.5], ["B", "4h", 0.0538, 0.5663, 0.5], ["B", "4h", 0.1037, 0.9717, 0.5], ["B", "4h", 0.1308, 0.816, 0.5], ["B", "4h", 0.2077, 0.2356, 0.5], ["B", "4h", 0.2492, 0.5805, 0.5]], "relaxed_in": "r²SCAN", "starting_structure": "a calculated one from the Open Quantum Materials Database"}, "ground_state": {"method": "r²SCAN", "program": "dft", "energy_above_hull_meV_per_atom": 0, "magnetic_order": "none"}, "notes_on_the_results": {"notes": ["By Löwdin's projections, B2's p orbital along the axis of Vzz holds 0.87 electrons, and the two across it 0.89 each on average; B4's p orbital along the axis of Vzz holds 0.87 electrons, and the two across it 0.89 each on average; B5's p orbital along the axis of Vzz holds 0.89 electrons, and the two across it 0.89 each on average. These counts move charge from anions to cations, so they compare only between sites with like neighbours, and to about 0.03 electron. In our tests an imbalance of under 0.2 electron followed the gradient poorly.", "At Sc1, Sc2 and Fe, a coarser mesh of k-points may change the gradient by up to a quarter, or by 0.04 × 10²¹ V/m² where it is small.", "Where the asymmetry is near 1, Vzz's sign and axis say little."]}, "run_times": {"this_property": ["r²SCAN single point with electric field gradients, 2 runs (36 atoms): 13 s (168 k-points) and 21 s (320 k-points) on 16 vCPUs (AMD EPYC).", "r²SCAN single point (36 atoms, 264 k-points): 29 s on 16 vCPUs (AMD EPYC).", "Together these used 17 vCPU-minutes."]}}